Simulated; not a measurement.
{"formula": "Mg2Sc3VS8", "space_group": "R-3m", "property": "magnetocrystalline anisotropy and orbital moments", "method": {"name": "r²SCAN with spin–orbit coupling, in the projected form, by second variation", "program": "dft", "known_error": "Our tests hardly cover such a crystal, and so don't give its error. r²SCAN has no unique form for spins that can tilt. On 60 random magnets with small cells, in the DFT code but with older PAW data and coarser k-meshes, the spin–orbit part in its multicollinear form, which we trust less, differed from the projected form's by a median of 21%, and had the other sign for 6. In the projected form, second variation came within 10% of self-consistent runs for 56 of the 58 of those that had both."}, "notes": ["These values belong to the calculated collinear order, which may well not be the real one, and another order would have others.", "The anisotropy is for 0 K, and includes the dipolar energy. We haven't tested the orbital moments against measurements.", "The remaining notes are on the crystal's structure and ground state.", "r²SCAN can choose the wrong magnetic order, or give one to a crystal that really has none."], "caution": "Some of these results are doubtful; see the notes after them.", "values": {"anisotropy_constant_MJ_per_m3": 0.0025, "anisotropy_energy_meV_per_magnetic_atom": 0.0047, "easy_axis": "[0.04 −0.04 1]", "hard_axis": "[−1 1 0.02]", "direction_is_clear_of_the_known_error": false, "orbital_moments_μB": {"spins along [0.04 −0.04 1]": {"V": -0.034}, "spins along [110]": {"V": -0.033}}}, "structure": {"cell": {"a": 7.487, "c": 18.202}, "sites": [["Mg", "6c", 0, 0, 0.3749], ["Sc", "9d", 0.5, 0, 0.5], ["V", "3a", 0, 0, 0], ["S", "6c", 0, 0, 0.2422], ["S", "18h", 0.1532, 0.8468, 0.0825]], "relaxed_in": "r²SCAN", "starting_structure": "a calculated one from the Materials Project"}, "ground_state": {"method": "r²SCAN", "program": "dft", "energy_above_hull_meV_per_atom": 25, "magnetic_order": "antiferromagnetic"}, "notes_on_the_results": {"notes": ["In the calculated order, spins are opposed in 2/3 of the V–V pairs at 7.45 Å and in 2/3 at 7.49 Å. The real crystal's pattern can be another.", "These values may be far off, even in sign, since it is an insulator whose V has 2 of one spin's d orbitals, and none of the other's, over 80% full.", "Spin–orbit coupling is added to the collinear state by second variation. In r²SCAN the spin moments within atomic spheres are V ±1.74 μB. Without spin–orbit coupling, and on a rough k-mesh, the gap is about 0.7 eV.", "The easiest direction comes out as [0.04 −0.04 1]. Spins along [110] cost 0.0047 meV per magnetic atom more, and along [−1 1 0.02], the hardest, 0.1304. The barrier between the first two is K = 0.0025 MJ/m³, to within about 0.0001 from the k-points and their smearing. K is less than semilocal functionals usually miss by in an insulator, so which direction is easier isn't settled. The order has less symmetry than the crystal, and this is for the domain whose spins are reversed by the shortest step along [211] and kept by that along [1 −1 −1].", "In meV per magnetic atom, the energy along [110] less that along [0.04 −0.04 1] is made of +0.0051 from spin–orbit coupling in second variation and −0.0004 from the dipolar fields between the atoms (without a sample's shape). Half the change in each element's spin–orbit energy is Mg −0.0002, Sc −0.0013, V +0.0104, S −0.0038. That splits what two elements cause together equally between them, and would add up to the first part if second order were exact.", "Orbital moments are means over a site's atoms, projected on orthogonalised (Löwdin) atomic orbitals, in second variation, and positive where parallel to the atom's spin.", "The dipolar part is summed over the spin density of the run without spin–orbit coupling. It leaves out each atom's field on itself, taking an atom to be all the points that lie nearest to it. With touching spheres as the atoms, it would be −0.0003 meV per magnetic atom, in place of −0.0004.", "In its projected form, r²SCAN sees the spin density only along the direction that is being tested, so a tilt of the spins away from that direction has no exchange field.", "The finest k-mesh has 288 points, with a smearing of 0.05 eV. The directions are compared by their free energies at that smearing. The PAW data and the cutoff, of 429 eV, are the defaults of the DFT code.", "The remaining notes are on the crystal's structure and ground state.", "In its magnetic order, a distortion strains the crystal by up to 0.4% and shifts atoms by up to 0.01 Å, which is averaged out in the structure that is given.", "Without a U, the gap in r²SCAN of a compound with moments on an open d shell can be several times too narrow."]}, "run_times": {"this_property": ["r²SCAN single point (28 atoms, 36 k-points, spin-polarised): 35 s on 8 vCPUs (Intel Xeon).", "NumPy and SciPy, dipolar sum over the spin density: 19 s on 8 vCPUs (Intel Xeon).", "r²SCAN single point with force-theorem magnetic anisotropy, continued from the converged state (28 atoms, 36 k-points, 288-point k-mesh for the non-self-consistent bands, spin-polarised): 3.2 min on 8 vCPUs (Intel Xeon).", "Together these used 33 vCPU-minutes."]}}